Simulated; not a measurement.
{"formula": "Sc2Ir5B2P", "space_group": "P4/mbm", "property": "Bader charges", "method": {"name": "r²SCAN, with Bader's analysis of the density", "program": "our DFT code", "known_error": "In our tests on over 100 crystals, our DFT code's and VASP's mean charges of an element differed by 0.01 e in the median, and by about 0.3 e at most, in perchlorates, where our DFT code's match a calculation with all the electrons."}, "notes": ["Sites are numbered by element in the order of the structure's list, and are given only where an element's atoms differ by 0.05 e or more.", "A Bader charge is not an oxidation state: in a salt it's usually smaller, and in an alloy it also counts how the atoms share the space.", "Our own script averages the atoms' charges, and gives any maximum of the density on a bond between two like atoms of a non-metal or metalloid to those atoms.", "Electrons between the atoms, as in an electride, count as an atom's unless the density has a maximum there.", "The values leave out spin–orbit coupling."], "values": {"mean_charges_e": {"Sc": 1.68, "Ir": -0.65, "B": 0.0, "P": -0.15}, "charges_of_unlike_sites_e": {"Ir1": -0.71, "Ir2": -0.63}, "mean_basin_volumes_Å3": {"Sc": 9.2, "Ir": 17.3, "B": 6.8, "P": 13.1}}, "structure": {"cell": {"a": 9.119, "c": 3.161}, "sites": [["Sc", "4g", 0.1747, 0.6747, 0], ["Ir", "2c", 0, 0.5, 0.5], ["Ir", "8j", 0.0712, 0.212, 0.5], ["B", "4g", 0.3755, 0.8755, 0], ["P", "2a", 0, 0, 0]], "relaxed_in": "r²SCAN", "starting_structure": "a calculated one from the Alexandria database"}, "ground_state": {"method": "r²SCAN", "program": "our DFT code", "energy_above_hull_meV_per_atom": 70, "magnetic_order": "none"}, "run_times": {"this_property": ["Our DFT code, r²SCAN single point with Bader charges (20 atoms, 324 k-points): 27 s on 16 vCPUs (AMD EPYC)."]}}